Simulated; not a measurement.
{"formula": "AgCdAlTe3", "space_group": "Cm", "property": "point defect", "of": {"defect": "Li on Cd's site"}, "method": {"name": "HSE06 supercell at one k-point, with the atoms held where r²SCAN+rVV10 left them after a search in PBEsol, and corrected for its size", "program": "VASP 6.6.1, with our DFT code for the band gap and the permittivities, and pydefect 0.10.1 for the correction"}, "notes": ["Charges from +1 to −1 were calculated, in a supercell of 48 atoms whose images lie 10.9 Å apart. There, at one mean-value k-point, away from Γ, VASP relaxed eight defect structures with PBEsol, and then, with r²SCAN+rVV10, the best at each charge that the defect held. A relaxation stops, often at its first step in the second functional, once it is predicted to gain under 4 meV more in the first or 8 meV in the second, and that gain is counted. One that runs out of steps may have up to 50 meV left. The size correction (after Kumagai and Oba) uses a static permittivity of 9.8 to 10.3 by axis.", "Only the nearest neighbours are listed, so longer bonds may be left out.", "The remaining notes are on the crystal's structure and ground state.", "r²SCAN+rVV10 puts Cu's and Ag's filled d levels too high, so such a compound's gap is typically 0.6 to 1.1 eV too narrow, and can close."], "caution": "Some of these results are doubtful; see the notes after them.", "structure": {"cell": {"a": 14.828, "b": 4.427, "c": 6.434, "beta": 115.74}, "sites": [["Ag", "2a", 0, 0, 0], ["Cd", "2a", 0.3283, 0, 0.3257], ["Al", "2a", 0.6595, 0, 0.6421], ["Te", "2a", 0.1602, 0, 0.8833], ["Te", "2a", 0.5014, 0, 0.2558], ["Te", "2a", 0.8242, 0, 0.5899]], "relaxed_in": "r²SCAN+rVV10", "starting_structure": "a calculated one, made by putting other elements into a structure from the Materials Project or the Crystallography Open Database and relaxing it with the learned potential PET-OMat"}, "values": {"host_band_gap_eV": 1.32, "stable_charges": [0, -1], "further_charges_may_be_stable": true, "transition_levels": [{"charges": "0/-1", "above_valence_band_eV": null, "below_conduction_band_eV": null}]}, "ground_state": {"method": "r²SCAN+rVV10", "program": "our DFT code", "energy_above_hull_meV_per_atom": 20, "magnetic_order": "none"}, "notes_on_the_results": {"notes": ["VASP then ran HSE06 on two of the defect's structures and on the perfect cell, with the atoms held. Those are the states that were stable in r²SCAN or might become so, and the hybrid hasn't tested any other charge. The valence-band top is the perfect cell's highest level, moved by r²SCAN's step from its k-point to the true top, and the gap of 1.3 eV is HSE06's by our DFT code. These values leave out spin–orbit coupling, which narrows the ground state's gap by 0.07 eV.", "As the Fermi level rises through the gap, the defect's charge goes from 0 to −1. (0/−1) isn't settled: at a charge of 0, the search for a trapped hole found only one that has at most a quarter of its orbital on any one atom, and whose depth this method can't give. It isn't known whether the defect can turn positive.", "Counting from the valence-band top, the study from r²SCAN+rVV10's energies, in the same gap, has (0/−1) not settled.", "At a charge of −1, it has 4 Te at 2.70 to 2.76 Å, where Cd had 4 Te at 2.79 to 2.86 Å.", "These further numbers aren't settled. By HSE06's own states, at 0 and −1, (0/−1) lies 0.12 eV inside the valence band."], "on_the_method": {"known_error": "Only two deep acceptors' levels were checked, which were 0.06 and 0.13 eV deeper than measured."}}, "run_times": {"this_property": ["Our DFT code, r²SCAN single point, 2 runs (6 atoms): 5 s (48 k-points) and 29 s (192 k-points) on 4 vCPUs.", "Our DFT code, r²SCAN single point with band energies (6 atoms, 135 k-points, bands at 164 k-points): 17 s on 16 vCPUs (Intel Xeon).", "Our DFT code, r²SCAN single point with band energies (6 atoms, 135 k-points, bands at 21 k-points): 22 s on 4 vCPUs (Intel Xeon Platinum 8488C).", "Our DFT code, HSE06 single point with band energies (6 atoms, 72 k-points, bands at 2 k-points): 77 s on 16 vCPUs (AMD EPYC).", "Our DFT code, HSE06 single point (6 atoms, 72 k-points): 59 s on 16 vCPUs (AMD EPYC).", "Our DFT code, r²SCAN single point with band energies (6 atoms, 135 k-points, bands at 4 k-points): 14 s on 4 vCPUs (AMD EPYC).", "Our DFT code, r²SCAN DFPT Γ-point phonons, permittivity and Born charges with their ground state (6 atoms, 135 k-points, further k-points of its own for the field's response): 66 s on 16 vCPUs (AMD EPYC).", "pydefect, finite-size charge corrections, 14 runs: 2 to 3 s each on 4 vCPUs (AMD EPYC), summing to 33 s.", "Its runs, timed or not, include those on the perfect crystal, and the semilocal search for the defect's structures."]}}